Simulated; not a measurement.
{"formula": "La6Bi2PTe3", "space_group": "C2/m", "property": "Bader charges", "method": {"name": "r²SCAN+rVV10, with Bader's analysis of the density", "program": "our DFT code", "known_error": "In our tests on over 100 crystals, our DFT code's and VASP's mean charges of an element differed by 0.01 e in the median, and by about 0.3 e at most, in perchlorates, where our DFT code's match a calculation with all the electrons."}, "notes": ["A Bader charge is not an oxidation state: in a salt it's usually smaller, and in an alloy it also counts how the atoms share the space.", "Our own script averages the atoms' charges, and gives any maximum of the density on a bond between two like atoms of a non-metal or metalloid to those atoms.", "Electrons between the atoms, as in an electride, count as an atom's unless the density has a maximum there.", "The values leave out spin–orbit coupling."], "values": {"mean_charges_e": {"La": 1.55, "Bi": -1.6, "P": -1.95, "Te": -1.38}, "mean_basin_volumes_Å3": {"La": 24.6, "Bi": 44.7, "P": 35.0, "Te": 43.8}}, "structure": {"cell": {"a": 19.913, "b": 4.537, "c": 9.177, "beta": 103.36}, "sites": [["La", "4i", 0.1533, 0, 0.0774], ["La", "4i", 0.1659, 0, 0.5835], ["La", "4i", 0.4986, 0, 0.2203], ["Bi", "4i", 0.3338, 0, 0.666], ["P", "2a", 0, 0, 0], ["Te", "2c", 0, 0, 0.5], ["Te", "4i", 0.3289, 0, 0.1632]], "relaxed_in": "r²SCAN+rVV10", "starting_structure": "a calculated one from the Alexandria database"}, "ground_state": {"method": "r²SCAN+rVV10", "program": "our DFT code", "energy_above_hull_meV_per_atom": 18, "magnetic_order": "none"}, "run_times": {"this_property": ["Our DFT code, r²SCAN+rVV10 single point with Bader charges (12 atoms, 240 k-points): 27 s on 16 vCPUs (AMD EPYC)."]}}